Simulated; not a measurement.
{"formula": "C26H32N4NiO4P2S4", "space_group": "P-1", "property": "Bader charges", "method": {"name": "r²SCAN+rVV10, with Bader's analysis of the density", "program": "our DFT code", "known_error": "In our tests on over 100 crystals, our DFT code's and VASP's mean charges of an element differed by 0.01 e in the median, and by about 0.3 e at most, in perchlorates, where our DFT code's match a calculation with all the electrons."}, "notes": ["Sites are numbered by element in the order of the structure's list, and are given only where an element's atoms differ by 0.05 e or more.", "A Bader charge is not an oxidation state: in a salt it's usually smaller, and in an alloy it also counts how the atoms share the space.", "Our own script averages the atoms' charges, and gives any maximum of the density on a bond between two like atoms of a non-metal or metalloid to those atoms.", "The remaining notes are on the crystal's structure and ground state.", "Without a U, the gap in r²SCAN+rVV10 of a compound with moments on an open d shell can be several times too narrow.", "r²SCAN+rVV10 can choose the wrong magnetic order, or give one to a crystal that really has none."], "caution": "The crystal's structure or ground state is in some doubt; see the notes after the results.", "values": {"mean_charges_e": {"N": -1.32, "H": 0.11, "Ni": 1.03, "C": 0.16, "P": 2.64, "O": -1.26, "S": -0.94}, "charges_of_unlike_sites_e": {"H1": 0.05, "H2": 0.07, "H3": 0.05, "H4": 0.45, "H5": 0.08, "H6": 0.07, "H7": 0.05, "H8": 0.09, "H9": 0.47, "H10": 0.08, "H11": 0.03, "H12": 0.06, "H13": 0.09, "H14": 0.06, "H15": 0.05, "H16": 0.06, "C1": -0.02, "C2": 0.52, "C3": 0.43, "C4": 0.53, "C5": 0.52, "C6": -0.02, "C7": -0.7, "C8": -0.04, "C9": -0.02, "C10": -0.03, "C11": 0.5, "C12": -0.01, "C13": 0.45, "O1": -1.35, "O2": -1.17}, "mean_basin_volumes_Å3": {"N": 15.0, "H": 6.1, "Ni": 10.1, "C": 10.5, "P": 6.7, "O": 14.6, "S": 30.4}}, "structure": {"cell": {"a": 8.142, "b": 10.134, "c": 10.84, "alpha": 63.61, "beta": 84.86, "gamma": 72.06}, "sites": [["N", "2i", 0.0577, 0.1216, 0.0927], ["N", "2i", 0.178, 0.3951, 0.2447], ["H", "2i", 0.0413, 0.8997, 0.3941], ["H", "2i", 0.1253, 0.551, 0.8721], ["H", "2i", 0.0977, 0.1078, 0.4668], ["H", "2i", 0.0961, 0.5003, 0.2273], ["H", "2i", 0.1443, 0.4668, 0.5003], ["H", "2i", 0.1841, 0.718, 0.9613], ["H", "2i", 0.1642, 0.9584, 0.6392], ["H", "2i", 0.2696, 0.6718, 0.4505], ["H", "2i", 0.2986, 0.3698, 0.2825], ["H", "2i", 0.3069, -0.0229, 0.1566], ["H", "2i", 0.3028, 0.8693, 0.4853], ["H", "2i", 0.3908, 0.1312, 0.2479], ["H", "2i", 0.3946, 0.2157, 0.9068], ["H", "2i", 0.4771, 0.5743, 0.1435], ["H", "2i", 0.487, 0.1207, 0.4933], ["H", "2i", 0.4856, 0.7757, 0.4182], ["Ni", "1a", 0, 0, 0], ["C", "2i", 0.0257, 0.655, 0.8632], ["C", "2i", 0.0585, 0.748, 0.9133], ["C", "2i", 0.0927, 0.0793, 0.5763], ["C", "2i", 0.1392, 0.3057, 0.197], ["C", "2i", 0.2138, 0.0819, 0.1529], ["C", "2i", 0.2237, 0.4578, 0.5805], ["C", "2i", 0.2572, 0.328, 0.7083], ["C", "2i", 0.2599, 0.1677, 0.2055], ["C", "2i", 0.2956, 0.5751, 0.5518], ["C", "2i", 0.3657, 0.317, 0.8078], ["C", "2i", 0.402, 0.5636, 0.6523], ["C", "2i", 0.438, 0.4338, 0.7802], ["C", "2i", 0.4407, 0.8074, 0.5021], ["P", "2i", 0.1578, 0.1802, 0.7446], ["O", "2i", 0.1701, 0.1784, 0.596], ["O", "2i", 0.4761, 0.6741, 0.6325], ["S", "2i", 0.0918, 0.7583, 0.2136], ["S", "2i", 0.2879, 0.9787, 0.8939]], "relaxed_in": "r²SCAN+rVV10", "starting_structure": "a measured one from the Crystallography Open Database"}, "ground_state": {"method": "r²SCAN+rVV10", "program": "our DFT code", "energy_above_hull_meV_per_atom": 200, "magnetic_order": "ferromagnetic", "kind_of_order_is_decided_in_this_method": false}, "notes_on_the_results": {"notes": ["The basins leave out 4% of the cell, where the density is under 0.001 electrons per bohr³.", "The remaining notes are on the crystal's structure and ground state.", "Its volume ends 6% smaller than in the measured structure from which it began. The calculation leaves out thermal and zero-point expansion.", "The magnetic order is undecided, since the lowest states are too close to rank with confidence. The spins lie 8.1 Å or more apart and hardly couple, so they would be paramagnetic at all but the lowest temperatures."]}, "run_times": {"this_property": ["Our DFT code, r²SCAN+rVV10 single point with Bader charges (73 atoms, 64 k-points, spin-polarised): 1.7 min on 16 vCPUs (AMD EPYC)."]}}